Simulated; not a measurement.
{"formula": "V4O5(AsO4)2", "space_group": "P1", "property": "electric field gradients and quadrupole couplings", "method": {"name": "r²SCAN", "program": "dft", "known_error": "In our tests on 74 crystals, none a known magnet or with a U, 83 quadrupole couplings lay typically 10% from the measured ones, but small ones can be far off, and in four salts with nearly degenerate d orbitals Fe's Mössbauer splittings were mostly 1.6 to 3 times too large."}, "notes": ["The gradients are for atoms at rest. Vzz is the tensor's principal value of largest size. A coupling is the size of eQVzz/h, for the isotope's tabulated quadrupole moment Q (Stone, IAEA, INDC(NDS)-0833, 2021). A site's number counts its element's sites in the structure's order.", "The gradients are those of the magnetic state, whose order, uneven filling of the orbitals or slight distortion can give a site a gradient or an asymmetry that the structure's symmetry forbids. Where it makes a site's atoms differ, the largest is given. An NQR line leaves out the hyperfine field of that order, which would split it.", "The remaining notes are on the crystal's structure and ground state.", "r²SCAN can choose the wrong magnetic order, or give one to a crystal that really has none."], "caution": "Some of these results are doubtful; see the notes after them.", "values": {"sites": {"V1": {"Vzz_1e21_V_per_m2": 5.72, "asymmetry": 0.33, "isotope": "51V", "quadrupole_coupling_size_MHz": 7.19, "highest_NQR_line_MHz": 1.52}, "V2": {"Vzz_1e21_V_per_m2": -1.85, "asymmetry": 0.65, "isotope": "51V", "quadrupole_coupling_size_MHz": 2.33, "highest_NQR_line_MHz": 0.477}, "V3": {"Vzz_1e21_V_per_m2": 4.38, "asymmetry": 0.48, "isotope": "51V", "quadrupole_coupling_size_MHz": 5.5, "highest_NQR_line_MHz": 1.15}, "V4": {"Vzz_1e21_V_per_m2": -4.23, "asymmetry": 0.67, "isotope": "51V", "quadrupole_coupling_size_MHz": 5.32, "highest_NQR_line_MHz": 1.08}, "As1": {"Vzz_1e21_V_per_m2": -4.35, "asymmetry": 0.21, "Vzz_axis": "at 20° to its shortest bond (to O)", "isotope": "75As", "quadrupole_coupling_size_MHz": 32.7, "highest_NQR_line_MHz": 16.5}, "As2": {"Vzz_1e21_V_per_m2": 5.79, "asymmetry": 0.95, "Vzz_axis": "at 83° to its shortest bond (to O)", "isotope": "75As", "quadrupole_coupling_size_MHz": 43.5, "highest_NQR_line_MHz": 24.8}, "O1": {"Vzz_1e21_V_per_m2": -5.83, "asymmetry": 0.66, "isotope": "17O", "quadrupole_coupling_size_MHz": 3.61, "highest_NQR_line_MHz": 1.01}, "O2": {"Vzz_1e21_V_per_m2": 14.0, "asymmetry": 0.33, "isotope": "17O", "quadrupole_coupling_size_MHz": 8.68, "highest_NQR_line_MHz": 2.55}, "O3": {"Vzz_1e21_V_per_m2": 1.68, "asymmetry": 0.26, "isotope": "17O", "quadrupole_coupling_size_MHz": 1.04, "highest_NQR_line_MHz": 0.308}, "O4": {"Vzz_1e21_V_per_m2": 13.7, "asymmetry": 0.39, "isotope": "17O", "quadrupole_coupling_size_MHz": 8.5, "highest_NQR_line_MHz": 2.48}, "O5": {"Vzz_1e21_V_per_m2": 0.96, "asymmetry": 0.51, "isotope": "17O", "quadrupole_coupling_size_MHz": 0.595, "highest_NQR_line_MHz": 0.17}, "O6": {"Vzz_1e21_V_per_m2": -1.58, "asymmetry": 0.81, "isotope": "17O", "quadrupole_coupling_size_MHz": 0.977, "highest_NQR_line_MHz": 0.267}, "O7": {"Vzz_1e21_V_per_m2": 13.3, "asymmetry": 0.36, "isotope": "17O", "quadrupole_coupling_size_MHz": 8.24, "highest_NQR_line_MHz": 2.41}, "O8": {"Vzz_1e21_V_per_m2": 13.2, "asymmetry": 0.5, "isotope": "17O", "quadrupole_coupling_size_MHz": 8.15, "highest_NQR_line_MHz": 2.34}, "O9": {"Vzz_1e21_V_per_m2": 13.2, "asymmetry": 0.47, "isotope": "17O", "quadrupole_coupling_size_MHz": 8.14, "highest_NQR_line_MHz": 2.35}, "O10": {"Vzz_1e21_V_per_m2": 12.8, "asymmetry": 0.64, "isotope": "17O", "quadrupole_coupling_size_MHz": 7.93, "highest_NQR_line_MHz": 2.22}, "O11": {"Vzz_1e21_V_per_m2": 14.8, "asymmetry": 0.23, "isotope": "17O", "quadrupole_coupling_size_MHz": 9.15, "highest_NQR_line_MHz": 2.72}, "O12": {"Vzz_1e21_V_per_m2": 12.2, "asymmetry": 0.47, "isotope": "17O", "quadrupole_coupling_size_MHz": 7.54, "highest_NQR_line_MHz": 2.18}, "O13": {"Vzz_1e21_V_per_m2": 1.4, "asymmetry": 0.49, "isotope": "17O", "quadrupole_coupling_size_MHz": 0.867, "highest_NQR_line_MHz": 0.249}}}, "structure": {"cell": {"a": 4.938, "b": 4.955, "c": 8.803, "alpha": 79.54, "beta": 89.58, "gamma": 80.66}, "sites": [["V", "1a", 0, 0, 0], ["V", "1a", 0.1971, 0.1664, 0.3865], ["V", "1a", 0.4942, 0.2846, 0.7416], ["V", "1a", 0.7703, 0.8267, 0.3251], ["As", "1a", 0.5175, 0.4963, 0.0959], ["As", "1a", 0.952, 0.7339, 0.685], ["O", "1a", 0.0302, 0.039, 0.2126], ["O", "1a", 0.1922, 0.619, 0.0416], ["O", "1a", 0.2384, 0.1371, 0.895], ["O", "1a", 0.2866, 0.6481, 0.7305], ["O", "1a", 0.3799, 0.2028, 0.5835], ["O", "1a", 0.4669, 0.8062, 0.4063], ["O", "1a", 0.5186, 0.266, 0.2646], ["O", "1a", 0.6775, 0.7675, 0.1193], ["O", "1a", 0.6867, 0.326, 0.9636], ["O", "1a", 0.7923, 0.9296, 0.8109], ["O", "1a", 0.8051, 0.4628, 0.6663], ["O", "1a", 0.9364, 0.9455, 0.5045], ["O", "1a", 0.9975, 0.4849, 0.3652]], "relaxed_in": "r²SCAN", "starting_structure": "a calculated one from the Materials Project"}, "ground_state": {"method": "r²SCAN", "program": "dft", "energy_above_hull_meV_per_atom": 22, "magnetic_order": "antiferromagnetic", "kind_of_order_is_decided_in_this_method": false}, "notes_on_the_results": {"notes": ["By Löwdin's projections, As1's p orbital along the axis of Vzz holds 0.65 electrons, and the two across it 0.65 each on average; As2's p orbital along the axis of Vzz holds 0.66 electrons, and the two across it 0.65 each on average. These counts move charge from anions to cations, so they compare only between sites with like neighbours, and to about 0.03 electron. In our tests an imbalance of under 0.2 electron followed the gradient poorly.", "Where the asymmetry is near 1, Vzz's sign and axis say little.", "The remaining notes are on the crystal's structure and ground state.", "The magnetic order is undecided, since the lowest states are too close to rank with confidence.", "The gap depends on the order: in r²SCAN and on the same k-points, another state, with a net moment of 4.0 μB per formula unit, has a gap that is 0.09 eV narrower.", "Without a U, the gap in r²SCAN of a compound with moments on an open d shell can be several times too narrow."]}, "run_times": {"this_property": ["r²SCAN single point with electric field gradients (38 atoms, 128 k-points, spin-polarised): 91 s on 16 vCPUs (AMD EPYC).", "r²SCAN single point (38 atoms, 128 k-points, spin-polarised): 2.3 min on 16 vCPUs (AMD EPYC).", "Together these used 61 vCPU-minutes."]}}